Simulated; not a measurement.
{"material": "amorphous Ge₄₃Se₃₃Te₂₄", "family": "infrared chalcogenide glasses", "design": {"base": "Ge", "second": "Se", "second_percent": 33, "third": "Te", "third_percent": 24, "fourth": null, "fourth_percent": 0}, "nominal_atomic_percent": {"Ge": 43.0, "Se": 33.0, "Te": 24.0}, "method": "One cell of this glass, which learned potentials quenched from the melt and DFT then relaxed. One cell's values scatter about the glass's. The melts were cooled under a load, which was chosen to bring six trial glasses near their measured densities. So fast a quench leaves more disorder than a real glass has, and the composition may really crystallise or unmix. VASP then calculated the cells in r²SCAN+rVV10 at one k-point, without spin. A cell counts as relaxed if no force is over 0.15 eV/Å. A learned potential proposes how the ions follow a strain or a field, and directions in which it slides are pinned. That can leave one cell's modulus a fifth too high. The moduli are Voigt's averages, an upper bound. Neighbours are counted within 0.4 Å of the sum of their covalent radii but not across four-membered rings, and their means are over the atoms. The mean bond length averages each kind of bond's median. The formation energy is from the elements' crystals and molecules, whose runs had their own cutoff and k-meshes, with no correction. The electrons' responses are plain r²SCAN's. The spectrum is of independent electrons on a finer mesh, with the empty bands raised by HSE06's shift. Tauc's line is fitted where α is 100,000 to 400,000 per cm. The index is at 1550 nm, from that spectrum alone. The index leaves out the defects' absorption, below the Tauc gap or under 0.25 eV in r²SCAN. A nearly gapless cell's index can be a fifth from the others'.", "check_against_measurements": {"summary": "Against measurements on chalcogenide films and glasses, this method's mean error, and its root-mean-square error in a change, were: density 3% low and 4% (32 cases, and 1 with no value); Young's modulus 14% low and 20% (32 cases); index 7% high and 11% (18 cases); dielectric constant κ 4% high and 24% (8 cases, and 2 with no value); Tauc gap 22% low and 29% (27 cases). Over amorphous materials of all sorts, they were 1% high and 2% for 50 bond lengths, and 1% high and 13% for 53 coordination numbers. Between like materials the Tauc gap did no better than predicting no change. There were too few cases to judge dielectric constant κ. No formation energy or thermal conductivity was compared.", "properties": {"density": {"bar": "met", "least_change_taken_as_resolved": "10%"}, "Young's modulus": {"bar": "missed, with an error in a change of 20%, against a bar of 13% and 44% for predicting no change", "least_change_taken_as_resolved": "22%"}, "refractive index": {"bar": "missed, with an error in a change of 11%, against a bar of 3.5% and 22% for predicting no change", "least_change_taken_as_resolved": "13%"}, "mean bond length": {"bar": "missed, with an error in a change of 2.7% among films, against a bar of 2% and 22% for predicting no change", "least_change_taken_as_resolved": "4%"}, "mean coordination number": {"bar": "missed, with an error in a change of 13% (15% among films), against a bar of 10% and 69% for predicting no change", "least_change_taken_as_resolved": "17%"}}, "failed": {"Tauc gap, between like materials": "an error in a change of 29%, against a bar of 9% and 24% for predicting no change"}}, "atoms_in_the_cell": {"Ge": 43, "Se": 33, "Te": 24}, "density_g_per_cm3": 4.958, "youngs_modulus_gpa": 24.821, "mean_coordination": 2.82, "mean_bond_length_angstrom": 2.525, "formation_energy_ev_per_atom": -0.076, "bulk_modulus_gpa": 18.497, "shear_modulus_gpa": 9.723, "failures": [], "structure_from_the_learned_potential": {"cubic_cell_side_angstrom": 14.362, "positions_angstrom": {"Ge": [[3.809, 9.921, 13.989], [10.129, 7.933, 12.102], [1.541, 6.623, 7.465], [12.545, 9.035, 9.601], [4.675, 12.754, 7.265], [9.035, 5.296, 0.612], [12.999, 0.288, 10.181], [3.716, 8.865, 7.117], [10.443, 11.406, 12.71], [13.03, 6.697, 4.421], [5.531, 0.665, 7.835], [10.082, 7.765, 1.412], [0.185, 3.559, 9.121], [14.2, 7.476, 2.31], [4.494, 8.448, 10.799], [14.151, 3.984, 0.89], [3.368, 11.695, 10.92], [13.364, 4.689, 5.851], [6.657, 12.663, 4.318], [10.071, 8.796, 9.799], [12.983, 2.126, 13.061], [2.391, 13.421, 0.056], [13.955, 12.956, 5.92], [7.066, 10.057, 6.866], [2.077, 0.636, 8.533], [8.721, 13.333, 1.212], [11.473, 0.196, 2.679], [11.374, 10.768, 3.664], [1.225, 8.505, 11.858], [4.215, 1.466, 11.504], [10.034, 0.634, 11.788], [5.34, 4.229, 2.959], [6.807, 0.815, 4.247], [1.155, 13.108, 2.979], [6.556, 4.313, 11.575], [13.997, 7.018, 9.072], [3.858, 6.932, 1.938], [9.701, 3.231, 11.999], [9.737, 7.355, 4.929], [10.648, 12.097, 8.376], [6.712, 6.343, 0.107], [7.636, 6.188, 5.959], [13.684, 1.636, 3.484]], "Se": [[9.393, 11.03, 10.352], [3.653, 2.087, 7.534], [0.073, 11.298, 4.019], [4.485, 12.01, 5.029], [4.259, 3.819, 11.129], [3.916, 5.796, 4.055], [11.914, 3.165, 0.559], [0.324, 14.254, 1.075], [10.479, 5.727, 12.85], [12.086, 14.252, 12.973], [10.618, 0.065, 9.35], [5.819, 11.146, 8.602], [3.278, 12.539, 2.105], [2.351, 12.734, 7.823], [1.669, 8.202, 5.77], [11.006, 5.876, 3.394], [5.805, 8.234, 1.345], [0.507, 6.211, 11.087], [14.236, 1.3, 7.877], [1.275, 4.386, 6.564], [1.997, 0.789, 10.908], [12.482, 2.784, 10.826], [3.292, 7.661, 12.908], [2.364, 9.59, 9.826], [1.121, 0.404, 4.729], [0.864, 2.759, 13.504], [0.648, 3.692, 3.048], [14.356, 6.229, 0.266], [8.34, 11.825, 5.835], [6.627, 6.665, 12.059], [5.34, 10.62, 12.116], [10.864, 12.276, 1.503], [4.707, 4.864, 0.628]], "Te": [[7.535, 1.736, 6.584], [7.424, 3.014, 13.666], [2.062, 8.856, 2.205], [8.949, 9.278, 3.293], [3.919, 6.449, 8.418], [8.79, 9.43, 13.758], [12.299, 5.165, 8.271], [11.94, 8.552, 5.942], [1.505, 11.398, 12.967], [8.23, 13.33, 12.999], [13.259, 11.387, 8.781], [6.681, 11.888, 1.849], [12.014, 2.515, 5.451], [6.108, 0.153, 10.312], [11.35, 13.587, 5.192], [7.802, 4.709, 3.456], [8.724, 1.317, 2.47], [8.096, 8.083, 8.28], [4.352, 0.783, 13.997], [5.893, 8.331, 5.256], [12.515, 9.117, 12.232], [4.54, 1.783, 3.363], [8.329, 3.824, 9.766], [12.426, 9.216, 1.466]]}}, "structure_relaxed_by_dft": {"cubic_cell_side_angstrom": 14.333, "positions_angstrom": {"Ge": [[3.892, 9.698, 14.098], [10.126, 7.832, 11.95], [1.511, 6.667, 7.491], [12.519, 9.032, 9.547], [4.693, 12.74, 7.283], [8.981, 5.054, 0.425], [13.033, 0.28, 10.282], [3.741, 8.874, 7.012], [10.505, 11.268, 12.693], [13.106, 6.732, 4.431], [5.496, 0.698, 7.8], [10.304, 7.629, 1.241], [0.288, 3.573, 9.207], [14.265, 7.679, 2.386], [4.662, 8.521, 10.773], [14.148, 4.121, 1.02], [3.361, 11.748, 11.116], [13.348, 4.708, 5.863], [6.594, 12.543, 4.195], [10.03, 8.795, 9.683], [13.279, 2.038, 13.194], [2.325, 13.296, 0.152], [13.82, 13.022, 6.049], [7.006, 9.979, 6.68], [2.036, 0.638, 8.564], [8.607, 13.296, 1.132], [11.337, 0.298, 2.737], [11.072, 10.658, 3.635], [1.303, 8.613, 11.748], [4.127, 1.438, 11.545], [10.326, 0.819, 12.141], [5.354, 4.175, 2.958], [6.712, 0.7, 4.19], [1.16, 13.103, 3.165], [6.32, 4.416, 11.362], [13.928, 7.001, 9.059], [3.369, 6.596, 1.608], [9.539, 3.598, 10.975], [9.709, 7.273, 4.784], [10.561, 12.264, 8.431], [6.621, 6.087, 0.148], [7.616, 6.097, 5.841], [13.649, 1.698, 3.53]], "Se": [[9.383, 11.023, 10.334], [3.615, 2.136, 7.617], [14.323, 11.361, 4.238], [4.482, 11.853, 5.076], [4.008, 3.814, 11.338], [3.965, 5.793, 3.971], [12.011, 3.09, 0.58], [0.305, 14.177, 1.232], [10.413, 5.565, 12.537], [12.489, 14.094, 13.045], [10.549, 0.186, 9.621], [5.921, 11.117, 8.537], [3.271, 12.546, 2.239], [2.375, 12.699, 7.898], [1.603, 8.252, 5.79], [11.112, 5.864, 3.303], [5.545, 7.937, 1.255], [0.537, 6.294, 11.086], [14.182, 1.362, 7.926], [1.283, 4.43, 6.595], [1.917, 0.728, 10.954], [12.722, 2.746, 10.997], [3.284, 7.618, 12.789], [2.495, 9.689, 9.811], [1.058, 0.462, 4.893], [1.089, 2.921, 13.717], [0.602, 3.859, 3.216], [14.102, 6.374, 0.361], [8.346, 11.727, 5.614], [6.537, 6.649, 12.1], [5.358, 10.631, 12.21], [10.769, 12.328, 1.549], [5.058, 4.236, 0.582]], "Te": [[7.56, 1.605, 6.491], [7.767, 2.984, 13.052], [2.153, 8.979, 2.332], [8.849, 9.068, 3.015], [3.899, 6.513, 8.449], [8.794, 9.304, 13.636], [12.302, 5.04, 8.365], [11.816, 8.53, 5.907], [1.396, 11.308, 13.071], [8.391, 13.295, 12.868], [13.195, 11.391, 8.706], [6.614, 11.754, 1.714], [11.922, 2.52, 5.468], [6.09, 0.254, 10.29], [11.238, 13.803, 5.292], [7.859, 4.623, 3.415], [8.511, 1.342, 2.361], [8.085, 8.058, 8.157], [4.375, 0.565, 13.975], [5.804, 8.149, 5.086], [12.484, 8.984, 12.193], [4.441, 1.792, 3.57], [7.572, 4.324, 9.139], [12.441, 9.387, 1.532]]}}, "run_times": ["melt and quench on a learned NEP in LAMMPS, and an anneal on PET-MAD-S 1.6, 6 runs (100 atoms): 1,170 to 2,576 s each on 4 vCPUs (AMD EPYC).", "r²SCAN+rVV10 relaxation in VASP, 6 runs (100 atoms): 649 to 1,205 s each on 16 vCPUs (AMD EPYC, Intel Xeon).", "r²SCAN response to a field in VASP, 4 runs (100 atoms): 2,446 to 4,501 s each on 16 vCPUs (AMD EPYC).", "r²SCAN+rVV10 force constants in VASP, 4 runs (100 atoms): 623 to 1,078 s each on 16 vCPUs (AMD EPYC, Intel Xeon).", "r²SCAN+rVV10 elastic constants in VASP, 6 runs (100 atoms): 513 to 1,763 s each on 16 vCPUs (AMD EPYC, Intel Xeon).", "HSE06 levels in VASP, 4 runs (100 atoms): 218 to 398 s each on 16 vCPUs (AMD EPYC, Intel Xeon).", "r²SCAN optical spectrum in VASP, 4 runs (100 atoms): 503 to 778 s each on 16 vCPUs (AMD EPYC, Intel Xeon)."]}